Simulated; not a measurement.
{"formula": "Fe2Co3Ge", "space_group": "P-3m1", "property": "lattice thermal conductivity", "of": {"temperature_K": 300}, "method": {"name": "the phonons' Boltzmann equation with three-phonon, four-phonon and isotope scattering but none by electrons or spins, and wave-like tunnelling between branches, on forces from r²SCAN", "program": "The DFT code, phono3py 4.13 and FourPhonon 1.3, with our own scripts for the force constants", "known_error": "In our test on six metals, against the lattice's part in published calculations that have the electrons' scattering, three came within 15% and three were about 2 to 4 times too high, and four carbides and nitrides that we checked for their high values were 4 to 9 times too high."}, "notes": ["The crystal is taken as perfectly ordered, and any mixing of its elements on one kind of site, as in a solid solution, would usually lower the conductivity, and greatly if their masses differ widely.", "The conductivity is a mean over directions, for the perfect lattice as it is at 0 K, whether or not that survives to this temperature.", "The force constants were fitted to the forces in 124 randomly displaced supercells, without the long-range forces of Born charges, which need a gap.", "The forces are those of its ferromagnetic order at 0 K. Heat that the spins carry is left out, and so is their scattering of phonons.", "In r²SCAN the crystal has no gap, or one of under 0.1 eV. Heat that electrons carry, which is most of a good metal's, is left out, and so is their scattering of phonons. In our test, InAs, InSb and black phosphorus, whose calculated gaps are under 0.1 eV, came within 13% of their measured conductivities. Cu, TiC and θ-TaN came within 15% of the lattice's part in published calculations that have that scattering, but W was 4 times as high. Al was about 2 to 3.5 times as high as published even without it.", "The strongest bonds set the cubic forces' share, which says little of a loosely held atom.", "The carriers' medians are weighted by the heat that each mode carries, and that of the free path needn't be the product of the other two. These medians follow whichever modes still carry the heat, so more scattering can raise them.", "Branches are counted from the lowest at each wavevector.", "The phonons' mesh has 1,859 wavevectors, and a listed mode's share of the heat is that of all its equivalent wavevectors together. The modes nearest Γ also stand for the longer waves that the mesh misses, so their shares, and those of the lowest frequencies, depend on the mesh. The four-phonon rates are sampled at random, so the lifetime and share of a mode that is scattered mostly that way can be far off.", "Tunnelling between branches is in the conductivity, and is left out of the shares of the heat and of the medians. Tunnelling isn't calculated again for any figure in grains, with one isotope or without four-phonon scattering.", "The grains' walls are taken to scatter every phonon.", "The heat capacity and the diffusivity too are the vibrations' alone.", "The supercells' electrons are smeared by 0.2 eV, which weakens any anomaly that comes from the Fermi surface.", "Wavevectors q are in the reciprocal axes of the conventional cell.", "The remaining notes are on the crystal's structure and ground state.", "r²SCAN puts the magnetic metals Cr, Fe and Co too low in energy beside many of their compounds, so one that has been made can seem unstable, most of all where that element is among its competing phases.", "r²SCAN can give a metal moments that are too large, or that the real one lacks, and can choose the wrong order."], "structure": {"cell": {"a": 4.024, "c": 4.963}, "sites": [["Fe", "2d", "1/3", "2/3", 0.1686], ["Co", "1a", 0, 0, 0], ["Co", "2d", "1/3", "2/3", 0.6731], ["Ge", "1b", 0, 0, 0.5]], "relaxed_in": "r²SCAN", "starting_structure": "a calculated one from the Alexandria database"}, "values": {"conductivity_W_per_m_K": 32, "conductivity_by_axis_W_per_m_K": {"a": 32, "b": 32, "c": 32}, "isotopically_pure_conductivity_W_per_m_K": 34, "conductivity_in_100_nm_grains_W_per_m_K": 23, "lattice_thermal_diffusivity_mm2_per_s": 9.8, "isochoric_heat_capacity_MJ_per_m3_K": 3.25, "heat_carriers": {"median_free_path_nm": 26, "median_speed_km_per_s": 2.5, "median_lifetime_ps": 11, "percent_of_heat_capacity_that_carries_half_the_heat": 9.8}, "frequency_below_which_heat_is_carried_cm-1": {"50%": 164, "90%": 237}, "percent_of_heat_by_frequency_cm-1": {"0 to 50": 8, "50 to 100": 14, "100 to 150": 20, "150 to 200": 24, "200 to 250": 27, "250 to 300": 5}, "percent_of_heat_by_branch": {"1": 16, "2": 13, "3": 17, "4": 6, "5": 7, "6": 3, "7 to 18": 37}, "modes_that_carry_the_most_heat": [{"branch": 3, "at": "q = (1/13, 0, 1/11)", "equivalent_wavevectors": 6, "frequency_cm-1": 56, "speed_km_per_s": 5.7, "lifetime_ps": 56, "percent_of_heat": 1.8}, {"branch": 3, "at": "q = (1/13, 0, 0)", "equivalent_wavevectors": 6, "frequency_cm-1": 48, "speed_km_per_s": 6.5, "lifetime_ps": 35, "percent_of_heat": 1.7}, {"branch": 2, "at": "q = (1/13, 0, 0)", "equivalent_wavevectors": 6, "frequency_cm-1": 27, "speed_km_per_s": 3.8, "lifetime_ps": 52, "percent_of_heat": 0.9}, {"branch": 1, "at": "q = (1/13, 0, 0)", "equivalent_wavevectors": 6, "frequency_cm-1": 24, "speed_km_per_s": 3.3, "lifetime_ps": 68, "percent_of_heat": 0.8}, {"branch": 1, "at": "q = (0, 1/13, 1/11)", "equivalent_wavevectors": 6, "frequency_cm-1": 29, "speed_km_per_s": 3.0, "lifetime_ps": 86, "percent_of_heat": 0.8}, {"branch": 3, "at": "q = (0, 1/13, 1/11)", "equivalent_wavevectors": 6, "frequency_cm-1": 62, "speed_km_per_s": 6.4, "lifetime_ps": 18, "percent_of_heat": 0.7}, {"branch": 3, "at": "q = (0, 0, 1/11)", "equivalent_wavevectors": 2, "frequency_cm-1": 40, "speed_km_per_s": 6.5, "lifetime_ps": 48, "percent_of_heat": 0.7}, {"branch": 3, "at": "q = (1/13, 1/13, 1/11)", "equivalent_wavevectors": 12, "frequency_cm-1": 88, "speed_km_per_s": 6.0, "lifetime_ps": 10, "percent_of_heat": 0.6}], "heat_capacity_weighted_anharmonic_linewidth_percent_of_frequency": 0.34, "cubic_forces_at_classical_thermal_displacements_percent_of_harmonic": 13, "four_phonon_percent_of_heat_carrying_phonons_scattering": 16, "tunnelling_percent_of_conductivity": 1}, "ground_state": {"method": "r²SCAN", "program": "dft", "energy_above_hull_meV_per_atom": 5, "magnetic_order": "ferromagnetic"}, "notes_on_the_results": {"notes": ["The conductivity would be 27% higher without four-phonon scattering, and 8% lower in the relaxation-time approximation.", "Our own correction for the longest sound waves, which phono3py's mesh samples poorly, gives 4% of the conductivity.", "A separate calculation of its harmonic spectrum, by frozen waves, found no imaginary mode at its own wavevectors."]}, "run_times": {"this_property": ["Drawing of randomly displaced supercells: 1 s on 4 vCPUs (Intel Xeon).", "r²SCAN single point, 128 runs (spin-polarised): from 36 s (18 atoms, 72 k-points) to 6.5 min (30 atoms, 144 k-points) on 16 vCPUs, summing to 3.4 h.", "phono3py and FourPhonon, phonon Boltzmann transport with three-phonon scattering and randomly sampled four-phonon processes, after a fit of force constants to given forces (6 atoms, 1,859 three-phonon q-points): 6.0 min on 16 vCPUs (AMD EPYC).", "Together these used 57 vCPU-hours."]}}